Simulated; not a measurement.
{"formula": "HfTiAgAu", "space_group": "P4mm", "property": "Mössbauer parameters", "of": {"nucleus": "197Au"}, "method": {"name": "r²SCAN", "program": "dft", "known_error": "Those of linear gold(I) were 11 to 38% too small, and those of square-planar gold(III) up to 1.9 mm/s off, most of all where the measured one is near zero. These runs use the DFT code's usual PAW data, as the ground state did."}, "notes": ["The hyperfine field rests on the calculated magnetic order, leaves out its orbital and dipolar parts, which can be as large, and isn't given as a value. It has hardly been tested at this nucleus, and may be several times off.", "Spin–orbit coupling is left out, which can move the gradients at and beside Hf and Au. In our tests it moved some heavy elements' by next to nothing, and Bi's in Bi₂Se₃ by over half.", "The gradients are those of the magnetic state, whose order, uneven filling of the orbitals or slight distortion can give a site a gradient or an asymmetry that the structure's symmetry forbids.", "The line was fitted to shifts from −1.47 to +2.45 mm/s, so one outside that range may be further off."], "caution": "The crystal's structure or ground state is in some doubt; see the notes after the results.", "values": {"sites": {"Au": {"isomer_shift_mm_per_s": null, "quadrupole_splitting_mm_per_s": -1.98, "Vzz_1e21_V_per_m2": -18.7, "asymmetry": 0, "Vzz_axis": "along c (towards a neighbouring Ti)", "contact_hyperfine_field_T": null}}}, "structure": {"cell": {"a": 3.407, "c": 6.258}, "sites": [["Hf", "1a", 0, 0, 0], ["Ti", "1b", 0.5, 0.5, 0.2806], ["Ag", "1a", 0, 0, 0.5065], ["Au", "1b", 0.5, 0.5, 0.7585]], "relaxed_in": "r²SCAN", "starting_structure": "a calculated one from the Alexandria database"}, "ground_state": {"method": "r²SCAN", "program": "dft", "energy_above_hull_meV_per_atom": 39, "magnetic_order": "antiferromagnetic"}, "notes_on_the_results": {"notes": ["The parameters are for atoms at rest. Velocities are for the γ ray of 77.3 keV. The splitting has the sign of eQVzz, for the ground level's tabulated quadrupole moment Q of +547 mb (Stone, IAEA, INDC(NDS)-0833, 2021).", "At Au the isomer shift comes out as +4.99 mm/s.", "At Au the calculation gives a contact hyperfine field of size 6.9 T.", "By Löwdin's projections in the DFT code, Au's d orbitals hold 9.57 electrons, and dxy + dx²−y² − (dxz + dyz)/2 − dz² is +0.03, with z along the axis of Vzz. These counts move charge from anions to cations, so they compare only between sites with like neighbours, and to about 0.03 electron. A positive imbalance makes Vzz more positive, but uneven p orbitals, which aren't counted, often outweigh it.", "The isomer shift is against a source in Pt, from the density at the nucleus by a straight line that is fitted to the measured shifts of 12 sites. It misses those by nearly a fifth of their range, so the shift isn't given as a value.", "The remaining notes are on the crystal's structure and ground state.", "Only some starts reach its moments, and DFT often gives such a metal moments that the real one lacks, so this one's may not be real."]}, "run_times": {"this_property": ["r²SCAN single point with electric field gradients (8 atoms, 3,087 k-points, spin-polarised): 3.5 min on 16 vCPUs (Intel Xeon).", "r²SCAN single point with electric field gradients on a coarser k-mesh as a check (8 atoms, 1,600 k-points, spin-polarised): 7.5 min on 4 vCPUs (Intel Xeon).", "r²SCAN single point (8 atoms, 1,568 k-points, spin-polarised): 58 s on 16 vCPUs (AMD EPYC).", "Together these used 1.7 vCPU-hours."]}}